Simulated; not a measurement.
{"formula": "Ca3Mn3(AsO4)4", "space_group": "P2_1/c", "property": "refractive index and optical absorption", "method": {"name": "r²SCAN+U by independent particles, moved to HSE06's gap, without excitons, local fields, phonons or spin–orbit coupling", "program": "dft", "known_error": "We have no test on magnets, and in our tests on 54 other crystals with direct gaps over 1.2 eV, it missed the refractive index measured below the gap by 3% on average."}, "notes": ["In a magnet one shift for all transitions is crude, and those within an ion's own shell, which colour many such crystals, are missing.", "The onsets share the error of HSE06's gap. In our tests on eight chalcogenides of divalent manganese, HSE06 missed the measured gap by 0.3 eV on average, and was about 1 eV too narrow in the one oxide.", "The remaining notes are on the crystal's structure and ground state.", "In our tests on oxides of divalent Mn or Ni, the gap in r²SCAN with a U was mostly too narrow, by up to 1.8 eV.", "r²SCAN+U can choose the wrong magnetic order, or give one to a crystal that really has none."], "structure": {"cell": {"a": 9.104, "b": 5.164, "c": 17.371, "beta": 117.09}, "sites": [["Ca", "2a", 0, 0, 0], ["Ca", "4e", 0.3124, 0.0425, 0.2702], ["Mn", "2d", 0.5, 0, 0.5], ["Mn", "4e", 0.1936, 0.5223, 0.3776], ["As", "4e", 0.0362, 0.5147, 0.1547], ["As", "4e", 0.4377, 0.5098, 0.6008], ["O", "4e", 0.035, 0.6565, 0.6416], ["O", "4e", 0.0893, 0.1476, 0.589], ["O", "4e", 0.1533, 0.5725, 0.8556], ["O", "4e", 0.1808, 0.0533, 0.7569], ["O", "4e", 0.2584, 0.5521, 0.511], ["O", "4e", 0.4198, 0.1959, 0.9134], ["O", "4e", 0.4363, 0.6192, 0.6906], ["O", "4e", 0.4919, 0.7029, 0.8924]], "relaxed_in": "r²SCAN+U (U = 1.7 eV on Mn)", "starting_structure": "a calculated one from the Alexandria database"}, "values": {"refractive_index_at_long_wavelengths": 1.74, "electronic_permittivity": 3.01, "refractive_index_at_589_nm": 1.76, "refractive_index_at_589_nm_by_polarisation": {"at 15° from a": 1.74, "along b": 1.76, "at 12° from c": 1.77}, "birefringence_at_long_wavelengths": 0.025, "birefringence_at_589_nm": 0.027, "abbe_number": 44, "onset_of_direct_absorption_at_1_per_μm_eV": 5.04, "onset_above_band_gap_eV": 1.21, "onset_of_direct_absorption_at_10_per_μm_eV": 5.96, "direct_absorption_at_589_nm_per_μm": 0, "efficiency_of_an_ideal_solar_cell_0.5_μm_thick_by_direct_absorption_percent": 0.0}, "ground_state": {"method": "r²SCAN+U", "program": "dft", "energy_above_hull_meV_per_atom": 5, "magnetic_order": "antiferromagnetic"}, "notes_on_the_results": {"notes": ["Every transition is moved up by 1.03 eV, which makes the least direct gap 3.85 eV, as in HSE06. The band gap in HSE06 is 3.83 eV, and without phonons nothing is absorbed between the two.", "The transition across r²SCAN+U's least direct gap is forbidden or nearly so: its Kane energy 2|p|²/m is under 0.01 eV. The first transition at that point whose mean Kane energy is 1 eV or more lies 2.34 eV higher.", "Direct absorption that is under 1 per μm, but can still matter in a thick piece, begins at the least direct gap of 3.85 eV.", "Some polarisation reaches 1 per μm at 4.60 eV, and at 5.15 eV all of them do, a spread of 0.56 eV. The first polarisation lies at 12° from c and the last at 6° from a, 81° apart. In between, the strongest absorption falls back to 1.1 per μm, at 4.94 eV.", "Up to 11 eV, the mean ε₂, smoothed by 0.1 eV, has a peak of 3.3 at 9.5 eV."]}, "run_times": {"this_property": ["HSE06 single point with band energies (104 atoms, 4 k-points, bands at 1 k-point, spin-polarised): 4.1 min on 32 vCPUs (Intel Xeon).", "r²SCAN+U single point with independent-particle optics (104 atoms, 30 k-points, 891 bands, k·p interpolation between the k-points, spin-polarised): 20 min on 32 vCPUs (Intel Xeon).", "r²SCAN+U single point with independent-particle optics (104 atoms, 30 k-points, 1 k-point for the optics, 281 empty bands, spin-polarised): 68 min on 16 vCPUs (Intel Xeon).", "Together these used 31 vCPU-hours."]}}